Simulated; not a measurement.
{"formula": "LaCoN", "space_group": "P4_2/mmc", "property": "band gap", "method": {"name": "HSE06, without phonons or spin–orbit coupling", "program": "dft", "known_error": "In our tests HSE06 left no gap in two magnets that are measured to have one of about 1 eV or more."}, "notes": ["The calculation keeps the crystal's symmetry, so it could miss a gap that needs orbitals or charges to order, or atoms to pair.", "The remaining notes are on the crystal's structure and ground state.", "r²SCAN can give a metal moments that are too large, or that the real one lacks, and can choose the wrong order.", "r²SCAN puts the magnetic metals Cr, Fe and Co too low in energy beside many of their compounds, so this crystal's energy above the hull may be too high."], "caution": "The crystal's structure or ground state is in some doubt; see the notes after the results.", "structure": {"cell": {"a": 3.656, "c": 7.468}, "sites": [["La", "2e", 0, 0, 0.25], ["Co", "2b", 0.5, 0.5, 0], ["N", "2c", 0, 0.5, 0]], "relaxed_in": "r²SCAN", "starting_structure": "a calculated one from the Alexandria database"}, "values": {"band_gap_eV": 0.0}, "ground_state": {"method": "r²SCAN", "program": "dft", "energy_above_hull_meV_per_atom": 172, "band_gap_eV": 0.0, "magnetic_order": "antiferromagnetic"}, "notes_on_the_results": {"notes": ["The remaining notes are on the crystal's structure and ground state.", "In its magnetic order, a distortion shifts atoms by up to 0.02 Å, which is averaged out in the structure that is given."]}, "run_times": {"this_property": ["HSE06 single point with band energies, 2 runs (12 atoms, 98 k-points, bands at 6 k-points, spin-polarised): 74 to 79 s each on 16 vCPUs (AMD EPYC).", "PBEsol+U single point, 2 runs (12 atoms, 16 k-points, spin-polarised): 9 to 13 s each on 4 vCPUs (AMD EPYC).", "PBEsol+U search for the lowest filling of the orbitals (12 atoms, 16 k-points, spin-polarised, light settings): 3.1 min on 4 vCPUs (AMD EPYC).", "Together these used 55 vCPU-minutes."]}}